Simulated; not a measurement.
{"formula": "LiAgSe", "space_group": "Pmn2_1", "property": "orbital make-up of the electronic states", "method": {"name": "r²SCAN, with Löwdin's projections of the states", "program": "our DFT code", "known_error": "In our tests on 61 crystals, our DFT code and VASP agreed within 0.05 eV on a centre and 1 point on a share nine times in ten, but another choice of orbitals often changes a share by 10 to 60% of itself, and typically moves a centre by 0.1 eV, or by 0.3 for an early metal's d and 0.7 for a metal's p."}, "notes": ["Our DFT code projects the states on free atoms' orbitals, made orthogonal by Löwdin's method, and our own script averages over energy, so counts and shares are approximate.", "A shell's centre is the mean energy of the middle 80% of its filled states, over all its element's atoms, and its marks are the means around their 10% and 90% points. Its count includes its share of the bonds, so a formally empty shell has one too.", "Energies are from the valence-band top, and states are counted down to −12 eV, or −17 for Se 4p. A shell may have gaps between its marks, so its centre is a mean and needn't be a level. Weight in a distant band can pull a mark far out, and the centre too.", "The shares of the highest filled and the lowest empty state are means over any states that are degenerate with them. Those within 0.3 eV can differ, since a flatter band nearby can outweigh that state.", "These states are calculated without spin–orbit coupling, which would split Se 4p.", "The remaining notes are on the crystal's structure and ground state.", "r²SCAN puts Cu's and Ag's filled d levels too high, so such a compound's gap is typically 0.6 to 1.1 eV too narrow, and can close."], "caution": "Some of these results are doubtful; see the notes after them.", "structure": {"cell": {"a": 4.246, "b": 6.325, "c": 4.491}, "sites": [["Li", "2a", 0, 0.0234, 0], ["Ag", "2a", 0, 0.5473, 0.1559], ["Se", "2a", 0, 0.2141, 0.4989]], "relaxed_in": "r²SCAN", "starting_structure": "a calculated one from the Open Quantum Materials Database"}, "values": {"filled_shells": {"Ag 4d": {"electrons_per_atom": 9.9, "centre_eV": -3.85, "lower_mark_eV": -4.8, "upper_mark_eV": -2.2}, "Se 4p": {"electrons_per_atom": 5.2, "centre_eV": -2.8, "lower_mark_eV": -4.9, "upper_mark_eV": -1.0}}, "shares_within_0.3_eV_of_the_valence_band_top_percent": {"Se 4p": 73, "Ag 4d": 23, "the rest": 4}, "shares_within_0.3_eV_of_the_conduction_band_bottom_percent": {"Se 4p": 17, "Ag 4d": 5, "the rest": 78}, "shares_of_the_highest_filled_state_percent": {"Se 4p": 77, "Ag 4d": 22, "the rest": 1}, "shares_of_the_lowest_empty_state_percent": {"Se 4p": 11, "Ag 4d": 5, "the rest": 83}}, "ground_state": {"method": "r²SCAN", "program": "our DFT code", "energy_above_hull_meV_per_atom": 21, "magnetic_order": "none"}, "notes_on_the_results": {"notes": ["The rest of the states lies in shells that aren't named, such as most elements' outer s, or in no orbital, as between the atoms. At the conduction-band bottom it is so large that the named shells are a poor description. Most metals' empty p shells aren't projected on, so their neighbours' counts and shares take in part of that weight.", "The remaining notes are on the crystal's structure and ground state.", "The crystal's relaxation began in space group P2_1 with 6 atoms in the primitive cell, and ended within 0.03 Å of the higher symmetry of space group Pmn2_1."]}, "run_times": {"this_property": ["Our DFT code, r²SCAN single point with density of states (6 atoms, 144 k-points, 1,521-point k-mesh for the density of states): 31 s on 16 vCPUs (Intel Xeon)."]}}